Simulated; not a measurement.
{"formula": "ZnFeAlO4", "space_group": "Imma", "property": "relaxed structure and formation energy", "method": {"name": "r²SCAN+U (U = 2.5 eV on Fe)", "program": "dft", "known_error": "On oxides and halides with a U in our tests, it missed measured formation enthalpies by 0.03 eV per atom and volumes by 1% on average. Its competing phases and elements may have used any of our builds. Put on one zero, their energies agreed within 0.13 meV per atom in nine of ten, but about one magnetic run in fifty ended in another state."}, "notes": ["A learned potential took the relaxation's first steps, and DFT finished it. No distortion of lower symmetry was looked for, except any that an order of spins or orbitals brings, so the crystal may be unstable against one.", "The hull is built from a list of measured and predicted phases of these elements, in the same method. Most of those were relaxed by a learned potential and then loosely by DFT, which in a few left the potential's cell as it was.", "The energies of the metals with a U, and of O₂, F₂ and Cl₂, each have a shift that is fitted to measured formation enthalpies.", "A label such as O1 counts that element's sites, in the structure's order.", "The formation energy is relative to hcp Zn, Fe's fitted energy, fcc Al and O₂'s fitted energy.", "Our list of phases has no other structure of this formula, so none was compared.", "Its gap is called direct or indirect in the zone of the magnetic cell, which is twice as large as the crystal's primitive cell and folds its bands.", "In our tests on oxides, the gap in r²SCAN with a U missed measured ones by 0.5 eV on average, and was about as often too wide as too narrow.", "r²SCAN+U can choose the wrong magnetic order, or give one to a crystal that really has none."], "values": {"formation_energy_eV_per_atom": -2.33, "energy_above_hull_meV_per_atom": 13, "band_gap_eV": 2.01, "gap_is_direct": false, "least_direct_gap_eV": 2.04, "density_g_per_cm3": 4.99, "volume_Å3_per_atom": 10.1, "magnetic_order": "antiferromagnetic", "kind_of_order_is_decided_in_this_method": true, "net_moment_μB_per_formula_unit": 0.0, "dimensions_of_bonding": 3, "is_polar": false, "nearest_neighbours_Å": {"Al–O": 1.91, "Zn–O": 1.96, "Fe–O": 2.01}, "neighbours": {"Zn": "4 O (2 at 1.96 and 2 at 1.98 Å) [ZnO₄ tetrahedron, angles 103 to 114°]", "Fe": "6 O (4 at 2.01 and 2 at 2.03 Å) [FeO₆ octahedron, angles 81 to 99°]", "Al": "6 O (2 at 1.91 and 4 at 1.93 Å) [AlO₆ octahedron, angles 83 to 97°]", "O1": "1 Al at 1.91 Å, 1 Zn at 1.96 Å and 2 Fe at 2.01 Å", "O2": "2 Al at 1.93 Å, 1 Zn at 1.98 Å and 1 Fe at 2.03 Å"}, "shortest_distances_of_other_pairs_Å": {"Al–Al": 2.9, "Fe–Al": 2.93, "Fe–Fe": 2.94, "Zn–Fe": 3.41, "Zn–Al": 3.44, "Zn–Zn": 3.55}, "lowest_mixture_of_other_formulas": [{"formula": "ZnAl2O4", "space_group": "Fd-3m", "share_of_atoms": 0.5, "formation_energy_eV_per_atom": -2.981, "structure_is_from": "the Materials Project"}, {"formula": "ZnFe2O4", "space_group": "Fd-3m", "share_of_atoms": 0.5, "formation_energy_eV_per_atom": -1.705, "structure_is_from": "the Materials Project"}], "energy_above_that_mixture_meV_per_atom": 13}, "structure": {"cell": {"a": 5.88, "b": 5.791, "c": 8.305}, "sites": [["Zn", "4e", 0, 0.25, 0.6242], ["Fe", "4c", 0.25, 0.25, 0.25], ["Al", "4a", 0, 0, 0], ["O", "8h", 0, 0.0149, 0.2297], ["O", "8i", 0.2182, 0.25, 0.0064]], "relaxed_in": "r²SCAN+U (U = 2.5 eV on Fe)", "before_relaxation": {"source": "a guess, made by putting other elements into another crystal's structure, and relaxing or resizing it with learned potentials", "space_group": "Imma", "cell": {"a": 5.764, "b": 5.782, "c": 8.138}, "sites": [["Zn", "4e", 0, 0.25, 0.6297], ["Fe", "4c", 0.25, 0.25, 0.25], ["Al", "4a", 0, 0, 0], ["O", "8h", 0, 0.0262, 0.2322], ["O", "8i", 0.2205, 0.25, 0.0094]]}}, "notes_on_the_results": {"notes": ["Through its 4 O, Zn shares corners with 6 Fe and 6 Al. Through its 6 O, Fe shares edges with 2 Fe and 4 Al, and corners with 6 Zn. Through its 6 O, Al shares edges with 4 Fe and 2 Al, and corners with 6 Zn.", "The relaxed crystal is itself among the listed phases, one built by analogy with a form of ZnFeGaO₄.", "Occupations of the d shells' natural orbitals, out of 1 for each spin, with U = 2.5 eV on Fe: Fe, majority 1.00 × 3, 0.99 × 2 and minority 0.28 × 2, 0.08, 0.07, 0.06."]}, "run_times": {"relaxation_and_ground_state": ["The learned potential PET-OMat, first guess at the structure, which DFT may not use (14 atoms): 8 s on 4 vCPUs (Intel Xeon).", "r²SCAN+U single point, 13 runs: from 6 s (14 atoms, 48 k-points, light settings) to 30 s (28 atoms, 32 k-points, spin-polarised, light settings) on 4 vCPUs (AMD EPYC), summing to 3.0 min.", "r²SCAN+U single point, 2 runs (spin-polarised): 11 s (14 atoms, 300 k-points) and 16 s (28 atoms, 150 k-points) on 16 vCPUs (AMD EPYC).", "r²SCAN+U relaxation, 2 runs (14 atoms, 4×4×4 k-mesh, spin-polarised, 6 steps): 8 to 13 s each on 16 vCPUs (AMD EPYC).", "r²SCAN+U search for the lowest filling of the orbitals (14 atoms, 16 k-points, spin-polarised, light settings): 91 s on 4 vCPUs (AMD EPYC).", "r²SCAN+U single point with band energies, 2 runs (28 atoms, 150 k-points, spin-polarised): 16 s (bands at 19 k-points) and 32 s (bands at 72 k-points) on 16 vCPUs (AMD EPYC).", "Together these used 44 vCPU-minutes."]}}